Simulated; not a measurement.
{"formula": "WP4O12", "space_group": "C2/m", "property": "band gap", "method": {"name": "HSE06, without phonons or spin–orbit coupling", "program": "dft", "known_error": "In our one test on a magnet of a 4d or 5d metal HSE06's gap was about 2 eV wider than the measured one, and in 44 magnetic insulators of 3d metals it missed by 0.7 eV on average."}, "notes": ["Whether the gap is direct is judged in the zone of the magnetic cell, which is twice as large as the crystal's primitive cell and folds its bands.", "Spin–orbit coupling, which is left out, may change this gap.", "An atomic sphere holds only a third to three quarters of a 4d or 5d ion's spin.", "The remaining notes are on the crystal's structure and ground state.", "The gap in r²SCAN+U may be too narrow, but a U on Mo or W can also open a gap in a crystal that is really a metal.", "The magnetic orders were compared without spin–orbit coupling, which is strong on W, and can change which is lowest.", "r²SCAN+U can choose the wrong magnetic order, or give one to a crystal that really has none."], "caution": "Some of these results are doubtful; see the notes after them.", "values": {"band_gap_eV": 2.16, "gap_type": "direct", "least_direct_gap_eV": 2.16, "band_gap_with_spin_orbit_eV": null, "sizes_of_the_largest_moments_within_atomic_spheres_μB": {"W": 0.93}}, "structure": {"cell": {"a": 17.366, "b": 12.775, "c": 5.313, "beta": 104.69}, "sites": [["W", "4e", 0.25, 0.25, 0], ["P", "8j", 0.0801, 0.2268, 0.165], ["P", "8j", 0.1921, 0.3819, 0.4607], ["O", "4g", 0, 0.2805, 0], ["O", "4i", 0.3305, 0, 0.6098], ["O", "8j", 0.0714, 0.1331, 0.3071], ["O", "8j", 0.1096, 0.3279, 0.3587], ["O", "8j", 0.136, 0.2273, -0.018], ["O", "8j", 0.2189, 0.3742, 0.7535], ["O", "8j", 0.2514, 0.3455, 0.3189]], "relaxed_in": "r²SCAN+U (U = 3 eV on W)", "starting_structure": "a calculated one from the Materials Project"}, "ground_state": {"method": "r²SCAN+U", "program": "dft", "energy_above_hull_meV_per_atom": 46, "band_gap_eV": 2.37, "band_gap_with_spin_orbit_eV": 2.35, "magnetic_order": "antiferromagnetic"}, "notes_on_the_results": {"notes": ["HSE06 can hold up moments and open a false gap in a compound of a 4d or 5d metal that is really a metal, as many ruthenates and molybdates are.", "HSE06 with spin–orbit coupling isn't set up here for magnets. The change that the coupling makes in r²SCAN+U would leave a gap of 2.15 eV, but what it does to this partly filled shell there needn't hold in HSE06.", "The remaining notes are on the crystal's structure and ground state.", "The crystal's relaxation moved far from the starting structure.", "Another structure of this formula, one from the Materials Project in space group C2/c, lies 36 meV per atom below the crystal."]}, "run_times": {"this_property": ["HSE06 single point with band energies, 2 runs (68 atoms, 4 k-points, bands at 5 k-points, spin-polarised): 89 to 92 s each on 32 vCPUs (AMD EPYC).", "PBEsol+U single point, 2 runs (68 atoms, 4 k-points, spin-polarised): 24 to 25 s each on 4 vCPUs (AMD EPYC).", "PBEsol+U search for the lowest filling of the orbitals (68 atoms, 4 k-points, spin-polarised, light settings): 2.6 min on 16 vCPUs (AMD EPYC).", "Together these used 2.4 vCPU-hours."]}}